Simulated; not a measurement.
{"property": "adsorption energy", "adsorbate": "Pt(MeCp)Me3", "adsorbate_name": "trimethyl(methylcyclopentadienyl)platinum", "adsorbate_formula": "C9H16Pt", "surface": "a free monolayer of MoS₂", "series": ["Adsorption of Pt(MeCp)Me3 on layered materials, changing the material"], "definition": "The energy of the slab with one adsorbate, less those of the relaxed clean slab and the free adsorbate, so that a negative one means binding. It has no zero-point, thermal or spin–orbit term.", "method": "Plane-wave PAW DFT, with a dipole correction and Gaussian smearing of 0.01 eV, extrapolated to none. r²SCAN+rVV10 relaxed the slabs at a cutoff of 570 eV with a shifted 2×2 mesh. rev-vdW-DF2, RPBE-D3, HSE06-D3 and ωB97M-V are self-consistent single points on those structures, at 510 eV (570 for ωB97M-V). D3 is the dftd3 library's, with zero damping for RPBE and Becke–Johnson damping for HSE06. The free adsorbate is in a box, at Γ, relaxed from a conformer that the learned potential OrbMol chose. The DFT code's cutoffs are the middle of a smooth edge, and its single points have its search for lower electronic states. The slab's runs have no spin, and that with the adsorbate was tested for a magnetic state.", "slab": "The sheet has the bulk crystal's lattice, and one atom is held so that it can't drift. Its cell has 32 S and 16 Mo, and one adsorbate on one side, which is 0.72 per nm².", "search": "The learned potential PET-MAD with D3 and another learned potential proposed poses from 240 starts and 48 further moves. DFT took a few steps in 14 trials, and went on to relax 4. The search was for the whole molecule, and didn't look for its reactions, whose products may lie much lower. A further search with PET-MAD, from 80 more starts, let the molecule's ligands slip on its metal, and DFT's trials include its best whole poses. Starts were put in contact, so a barrier may lie between the gas and a structure here.", "known_errors": "Against 9 measured energies of hydrocarbons, N₂ and CO on graphite or graphene, r²SCAN+rVV10 passed our check. It missed them by 0.01 eV on average (3% of their mean), and changes between like cases by 0.02 eV (7%). The other methods' errors in the energies were 6% in rev-vdW-DF2 and 6% in RPBE-D3. None of those adsorbates had Pt, so this case counts as unchecked. In 76 adsorptions of molecules on silicon and, less often, its oxide and nitride, mostly weak ones, the mean differences from our values corrected to CCSD(T) were 8% (0.05 eV) for r²SCAN+rVV10, 10% for rev-vdW-DF2, 12% for ωB97M-V, 15% for RPBE-D3 and 17% for HSE06-D3. In 70 random cases, two searches that were at least as thorough as this one differed by over 0.05 eV in five (by up to 1.2 eV, or about 50%), and in a sixth only one of them found a minimum with the molecule whole. So a lower structure is missed in a few per cent or more. In 25 cases, 1.3 to 2 times the area moved the energy by 0.02 eV on average (1%), and 0.19 at most. In 27 cases on nine crystalline faces, a slab half as thick again moved it by 0.01 eV on average (1%) and 0.08 at most, but on rutile TiO₂(110) the thickness moved it by up to 0.3 eV (12%).", "adsorption_energy_eV": {"r²SCAN+rVV10": -0.56, "rev-vdW-DF2": -0.54, "RPBE-D3": -0.66, "HSE06-D3": -0.85, "ωB97M-V": -0.7}, "agreement": "The 5 functionals agree on the sign. They span 0.31 eV, or 55% of r²SCAN+rVV10's value.", "log10_of_the_desorption_rate_per_s": {"about": "Only an estimate, which takes the binding energy for the barrier. Its prefactor of 1e16 per second is assumed, and could be off by two or three powers of ten. Each 0.1 eV of error in the energy is about another, and r²SCAN+rVV10 mostly binds too strongly, so the true rate is probably higher, and may lie outside the range. A reaction may come first.", "150 °C": {"r²SCAN+rVV10": 9, "range_over_the_functionals": [6, 10]}, "300 °C": {"r²SCAN+rVV10": 11, "range_over_the_functionals": [9, 11]}}, "in_r²SCAN+rVV10": {"geometry": {"about": "A bond here is a distance within 0.4 Å of the sum of two covalent radii, or 0.3 Å with H.", "binding": "No atom of it is within bonding distance of the surface, and it has no ordinary hydrogen bond.", "pair_that_comes_nearest_to_a_bond_ang": {"adsorbate H to surface S": 2.82}, "height_of_its_lowest_C_over_the_outermost_S_ang": 3.24, "largest_move_in_the_slab_but_for_H_ang": {"S": 0.01}, "shortest_distance_to_its_periodic_images_ang": 6.2}, "parts_of_the_energy_eV": {"straining_the_slab": 0.0, "straining_the_adsorbate": 0.01, "between_its_periodic_images_without_the_slab": -0.01, "joining_the_two_in_those_shapes": -0.56}, "rVV10's_term_within_the_whole_eV": -0.47, "bader_charges_e": {"net_on_the_adsorbate's_atoms": 0.0}, "dipole_of_the_free_adsorbate_debye": 1.8, "shift_of_the_vacuum_level_on_adsorption_eV": -0.16, "structure": {"about": "In Å, from the slab's nearest atom, with z along the outward normal.", "cell_ang": [[12.693, 0.0, 0.0], [-6.346, 10.992, 0.0], [0.0, 0.0, 24.0]], "adsorbate": ["Pt -3.41 2.07 4.23", "C -1.56 0.94 3.38", "C -1.06 2.03 4.15", "C -0.23 3.16 3.64", "C -1.47 1.84 5.49", "C -2.20 0.61 5.57", "C -2.25 0.06 4.26", "H -1.39 0.78 2.32", "H -0.27 4.02 4.31", "H -0.56 3.48 2.65", "H 0.82 2.85 3.54", "H -1.24 2.49 6.32", "H -2.64 0.17 6.46", "H -2.75 -0.86 3.98", "C -3.63 3.86 3.25", "H -3.29 4.67 3.90", "H -4.66 4.06 2.95", "H -2.99 3.84 2.36", "C -4.76 2.87 5.57", "H -4.24 3.59 6.20", "H -5.16 2.07 6.19", "H -5.58 3.37 5.05", "C -5.10 1.39 3.27", "H -5.66 0.74 3.94", "H -5.74 2.21 2.94", "H -4.79 0.81 2.39"], "nearest_atoms_of_the_slab": ["S 0.00 0.00 0.00", "S -3.18 5.50 0.00", "S -1.59 2.75 0.00", "S -6.35 0.00 0.00", "S -3.18 0.00 0.01", "S -4.76 2.75 0.00", "S -0.01 5.50 0.01", "S 1.58 2.75 0.01", "S -6.35 5.50 0.01", "S -7.93 2.75 0.01", "Mo -1.59 0.92 -1.55"]}}, "orbital_levels_from_the_vacuum_eV": {"about": "A thin slab's edges differ from a thick crystal's, and may be those of either face. An empty level within 1.2 eV of the vacuum is left out.", "r²SCAN+rVV10": {"clean_slab_over_the_whole_zone": {"highest_filled": -6.16, "lowest_empty": -4.4}, "free_adsorbate": {"highest_filled": -5.28}, "clean_slab_on_the_mesh": {"highest_filled": -6.19, "lowest_empty": -4.34}, "with_the_adsorbate_on_the_mesh": {"highest_filled": -5.28, "lowest_empty": -4.18, "shares_of_those_on_the_adsorbate": [0.98, 0.0]}}, "HSE06": {"clean_slab_over_the_whole_zone": {"highest_filled": -6.38, "lowest_empty": -4.23}, "free_adsorbate": {"highest_filled": -5.83}, "clean_slab_on_the_mesh": {"highest_filled": -6.44, "lowest_empty": -4.16}, "with_the_adsorbate_on_the_mesh": {"highest_filled": -5.78, "lowest_empty": -4.04, "shares_of_those_on_the_adsorbate": [0.98, 0.0]}}}, "runs_below": "They are those on the slab with its adsorbate, and any that ran out of memory. The references' had like inputs, and are left out with their warnings. The first steps were stopped after six on purpose, which the DFT code can call a failure.", "run_times": ["relaxations with a learned potential, and not DFT (74 atoms): 16 s on one shared H100.", "search for poses with the learned potential PET-MAD-S 1.6.0 and D3, 2 runs (74 atoms): 730 to 1,045 s each on 16 vCPUs (AMD EPYC).", "r²SCAN+rVV10 first steps from several poses in the DFT code, 4 runs (74 atoms): 359 to 705 s each on 8 vCPUs (AMD EPYC).", "r²SCAN+rVV10 relaxation, 6 runs (74 atoms): 84 to 430 s each on 8 vCPUs (AMD EPYC).", "r²SCAN+rVV10 single point, 2 runs (74 atoms): 853 to 869 s each on 8 vCPUs (AMD EPYC).", "rev-vdW-DF2 and RPBE single points (74 atoms): 105 s on 8 vCPUs (Intel Xeon).", "HSE06 single point (74 atoms): 19 s on one H200.", "ωB97M-V single point (74 atoms): 47 s on one H200."]}